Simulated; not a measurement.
{"formula": "AgGa0.233Al0.767O2", "space_group": "R-3m", "property": "random alloy", "of": {"alloy": "AgGa1-xAlxO2", "x": 0.767}, "method": {"name": "r²SCAN on a special quasirandom cell of 120 atoms, at 0 K and without the entropy of mixing; the gap is HSE06's without spin–orbit coupling, self-consistent on one k-point, plus what a dense mesh adds in the end members, and with degenerate band edges averaged", "program": "The DFT code, and icet 4.0 for the arrangement", "known_error": "In our tests on 80 compounds of Cu or Ag, HSE06 missed the measured gap by 0.35 eV on average, and was usually too narrow; in 15 alloys, mostly of tetrahedral semiconductors, its bowing was 0.2 eV off on average."}, "notes": ["The distances are means over each shared site's 6 nearest atoms.", "The formation energy is relative to fcc Ag, fcc Al, α-Ga and O₂ molecules.", "Coordinates of k are in the reciprocal axes of the conventional cell."], "values": {"band_gap_eV": 2.64, "band_gap_with_spin_orbit_eV": 2.63, "gap_type": "indirect", "valence_top_at": "near k = (0.09, 0.45, 1)", "conduction_bottom_at": "Γ", "least_direct_gap_at_the_points_calculated_eV": 4.17, "bowing_at_this_x_eV": -0.09, "end_members_gaps_in_this_structure_eV": {"AgGaO2": 2.02, "AgAlO2": 2.8}, "mixing_energy_meV_per_atom": 3.6, "interaction_parameter_eV_per_shared_site": 0.08, "formation_energy_eV_per_atom": -2.001, "density_g_per_cm3": 6.54, "volume_Å3_per_atom": 11.23, "volume_above_vegards_law_percent": 0.0, "mean_nearest_neighbour_distances_Å": {"Ga–O": 1.98, "Al–O": 1.92}}, "structure": {"cell": {"a": 2.905, "c": 18.444}, "sites": [["Ag", "3a", 0, 0, 0], [{"Ga": 0.233, "Al": 0.767}, "3b", 0, 0, 0.5], ["O", "6c", 0, 0, 0.1143]], "relaxed_in": "r²SCAN", "starting_structure": "one between the relaxed AgGaO2 and AgAlO2, both begun in the structure of AgGaO2, which is a calculated one from the Open Quantum Materials Database"}, "ground_state": {"method": "r²SCAN", "program": "dft", "energy_above_hull_meV_per_atom": 4}, "notes_on_the_results": {"notes": ["The structure is the supercell's average, in AgGaO2's symmetry, and the atoms lie up to 0.09 Å from its sites. A learned potential took the relaxation's first steps, and DFT finished it."]}, "run_times": {"this_property": ["r²SCAN single point, 6 runs: from 3 s (4 atoms, 200 k-points, light settings) to 6 s (4 atoms, 240 k-points) on 4 vCPUs, summing to 28 s.", "r²SCAN relaxation (4 atoms, 256 k-points, 6 steps): 5 s on 4 vCPUs (Intel Xeon 6975P-C).", "r²SCAN single point with band energies, 2 runs (4 atoms, 256 k-points): 6 s (bands at 150 k-points) and 6 s (bands at 21 k-points) on 4 vCPUs (AMD EPYC).", "The learned potential PET-MAD, first guess at the structure, which DFT may not use (4 atoms): 13 s on 4 vCPUs (AMD EPYC).", "r²SCAN single point, 3 runs (4 atoms): from 5 s (256 k-points, spin-polarised) to 6 s (240 k-points) on 4 vCPUs (AMD EPYC), summing to 17 s.", "r²SCAN relaxation (4 atoms, 256 k-points, 5 steps): 6 s on 4 vCPUs (AMD EPYC).", "r²SCAN relaxation (120 atoms, 2×2×2 k-mesh, 4 steps): 61 s on 16 vCPUs (AMD EPYC).", "r²SCAN single point with band energies, 4 runs (4 atoms): from 4 s (256 k-points, bands at 28 k-points) to 5 s (256 k-points, bands at 155 k-points) on 4 vCPUs (AMD EPYC), summing to 17 s.", "r²SCAN single point with band energies (120 atoms, 1 k-point, bands at 13 k-points): 82 s on 16 vCPUs (AMD EPYC).", "The learned potential PET-MAD, relaxations of the shaken end members, with the choice of their supercell (120 atoms): 63 s on 4 vCPUs (AMD EPYC).", "HSE06 single point with band energies, 4 runs (4 atoms, bands at 4 k-points): from 8 s (30 k-points) to 16 s (432 k-points) on 16 vCPUs (AMD EPYC), summing to 43 s.", "icet and the learned potential PET-MAD, search for a special quasirandom structure, and its relaxation to start DFT from (120 atoms): 38 s on 4 vCPUs (AMD EPYC).", "r²SCAN+SOC single point with band energies, 2 runs (4 atoms, 30 k-points, bands at 4 k-points): 6 s each on 4 vCPUs (AMD EPYC).", "HSE06 single point with unfolded bands (120 atoms, 1 k-point, bands at 4 k-points): 28 min on 16 vCPUs (AMD EPYC).", "Together these used 8.5 vCPU-hours.", "Its runs, timed or not, include those on its pure end members."]}}